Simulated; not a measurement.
{"formula": "NaZn4AsP2", "space_group": "R-3m", "property": "relaxed structure and formation energy", "method": {"name": "r²SCAN", "program": "dft", "known_error": "On compounds other than oxides and halides in our tests, it missed measured formation enthalpies by 0.06 eV per atom and volumes by 1.6% on average. Its competing phases and elements may have used any of our builds. Put on one zero, their energies agreed within 0.13 meV per atom in nine of ten, but about one magnetic run in fifty ended in another state."}, "notes": ["A learned potential took the relaxation's first steps, and DFT finished it. No distortion of lower symmetry was looked for, except any that an order of spins or orbitals brings, so the crystal may be unstable against one.", "The hull is built from a list of measured and predicted phases of these elements, in the same method. Most of those were relaxed by a learned potential and then loosely by DFT, which in a few left the potential's cell as it was.", "A label such as Zn1 counts that element's sites, in the structure's order.", "Our list of phases has no other structure of this formula, so none was compared."], "caution": "Some of these results are doubtful; see the notes after them.", "structure": {"cell": {"a": 4.032, "c": 32.539}, "sites": [["Na", "3a", 0, 0, 0], ["Zn", "6c", 0, 0, 0.2005], ["Zn", "6c", 0, 0, 0.4039], ["As", "3b", 0, 0, 0.5], ["P", "6c", 0, 0, 0.2731]], "relaxed_in": "r²SCAN", "before_relaxation": {"source": "a calculated one, made by putting other elements into a structure from the Materials Project or the Crystallography Open Database and relaxing it with the learned potential PET-OMat", "space_group": "R-3m", "cell": {"a": 4.078, "c": 32.913}, "sites": [["Na", "3a", 0, 0, 0], ["Zn", "6c", 0, 0, 0.2008], ["Zn", "6c", 0, 0, 0.4041], ["As", "3b", 0, 0, 0.5], ["P", "6c", 0, 0, 0.2731]]}}, "values": {"formation_energy_eV_per_atom": -0.386, "energy_above_hull_meV_per_atom": 0, "cohesive_energy_eV_per_atom": 2.46, "band_gap_eV": 0.67, "gap_is_direct": false, "least_direct_gap_eV": 1.15, "density_g_per_cm3": 4.58, "volume_Å3_per_atom": 19.08, "magnetic_order": "none", "dimensions_of_bonding": 3, "is_polar": false, "nearest_neighbours_Å": {"Zn–P": 2.35, "Zn–As": 2.58, "Na–P": 3.04}, "neighbours": {"Na": "6 P at 3.04 Å [NaP₆ octahedron, angles 83 to 97°]", "Zn1": "1 P at 2.36 Å and 3 As at 2.58 Å [ZnPAs₃ tetrahedron, angles 103 to 115°]", "Zn2": "3 P at 2.35 Å, 3 Zn at 3.09 Å and 1 As at 3.13 Å [ZnP₃As tetrahedron, uneven bonds, angles 98 to 118°]", "As": "8 Zn (6 at 2.58 and 2 at 3.13 Å)", "P": "4 Zn (3 at 2.35 and 1 at 2.36 Å) and 3 Na at 3.04 Å"}, "shortest_distances_of_other_pairs_Å": {"Na–Zn": 3.27}, "lowest_mixture_of_other_formulas": [{"formula": "NaZn4P3", "space_group": "R-3m", "share_of_atoms": 0.667, "formation_energy_eV_per_atom": -0.392, "structure_is_by_analogy": true}, {"formula": "NaZn4As3", "space_group": "R-3m", "share_of_atoms": 0.333, "formation_energy_eV_per_atom": -0.357, "structure_is_from": "the Materials Project"}], "energy_above_that_mixture_meV_per_atom": -6}, "notes_on_the_results": {"notes": ["With a gap as narrow as this crystal's, r²SCAN can put the wrong valley lowest, as it does in Ge.", "Through its 6 P, Na shares edges with 6 Na and 6 Zn, and corners with 12 Zn. Through its 3 As and 1 P, Zn1 shares edges with 6 Zn, and corners with 3 Na and 12 Zn (Zn–As–Zn 103 to 180°). Through its 1 As and 3 P, Zn2 shares edges with 3 Na and 3 Zn, and corners with 3 Na and 10 Zn (Zn–P/As–Zn 115 to 180°).", "The formation energy is relative to bcc Na, hcp Zn, black As (not its usual form) and black P (measured enthalpies usually start from red P or else from white P, which lies higher).", "The relaxed crystal is itself among the listed phases, one from our own calculations.", "No moments survive from a start with parallel spins.", "The band gap is indirect, from Γ to a point near k = (0.41, 0, 0.93). The least direct gap lies at Γ. Here k is in the reciprocal axes of the conventional cell.", "At its size, the gap in r²SCAN is typically 20 to 40% too narrow, by our tests, and can be under half the real one."]}, "run_times": {"relaxation_and_ground_state": ["The learned potential PET-MAD, first guess at the structure, which DFT may not use (8 atoms): 10 s on 4 vCPUs (Intel Xeon).", "r²SCAN single point, 3 runs (8 atoms): from 10 s (338 k-points) to 12 s (392 k-points) on 4 vCPUs (Intel Xeon), summing to 33 s.", "r²SCAN relaxation (8 atoms, 128 k-points, 5 steps): 15 s on 4 vCPUs (Intel Xeon).", "r²SCAN single point with band energies, 3 runs (8 atoms, 169 k-points): from 7 s (bands at 14 k-points) to 13 s (bands at 89 k-points) on 4 vCPUs (Intel Xeon), summing to 32 s.", "Together these used 6.0 vCPU-minutes."]}}